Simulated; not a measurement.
{"formula": "RhPd2Pt", "space_group": "P6_3/mmc", "property": "plasma frequency and Fermi velocity", "method": {"name": "r²SCAN", "program": "The DFT code and BoltzTraP2 26.3.1", "known_error": "In our tests on 28 metals, its plasma frequencies missed the measured ones by 13% in the median and were mostly too high, most of all in the magnets Fe and FeSn, at 1.7 and 2.6 times the measured."}, "notes": ["BoltzTraP2 interpolated the bands from 1592 irreducible k-points. The sums over the Fermi surface are at 300 K, without spin–orbit coupling. The plasma frequency is Drude's, unscreened. All electrons are taken to have one mean free path λ, which isn't calculated. Correlations that make electrons heavier are left out.", "These are the figures of the magnetic order that is given, and can change much with that order.", "The remaining notes are on the crystal's structure and ground state.", "The magnetic orders were compared without spin–orbit coupling, which is strong on Rh, and can change which is lowest.", "r²SCAN can give a metal moments that are too large, or that the real one lacks, and can choose the wrong order."], "caution": "The crystal's structure or ground state is in some doubt; see the notes after the results.", "values": {"plasma_frequency_eV": 6.08, "rms_fermi_velocity_1e5_m_per_s": 4.1, "resistivity_times_mean_free_path_1e-16_ohm_m2": 6.86, "lowest_plasma_frequency_eV": 3.77, "highest_plasma_frequency_eV": 6.96, "resistivity_times_mean_free_path_along_best_axis_1e-16_ohm_m2": 5.27, "resistivity_times_mean_free_path_along_worst_axis_1e-16_ohm_m2": 17.2}, "structure": {"cell": {"a": 2.743, "c": 18.197}, "sites": [["Rh", "2a", 0, 0, 0], ["Pd", "4f", "1/3", "2/3", 0.6213], ["Pt", "2c", "1/3", "2/3", 0.25]], "relaxed_in": "r²SCAN", "starting_structure": "a calculated one from the Alexandria database"}, "ground_state": {"method": "r²SCAN", "program": "dft", "energy_above_hull_meV_per_atom": 47, "magnetic_order": "antiferromagnetic", "kind_of_order_is_decided_in_this_method": false}, "notes_on_the_results": {"notes": ["The plasma frequency is 6.96 eV in the ab plane and 3.77 along c, with a root mean square of 6.08. On their own k-mesh, these sums have 1.25 states per eV and atom at the Fermi level.", "The resistivity times λ is 5.27 × 10⁻¹⁶ Ω m² in the ab plane and 17.2 along c, with a harmonic mean of 6.86.", "The remaining notes are on the crystal's structure and ground state.", "The magnetic order is undecided, since the lowest states are too close to rank with confidence."]}, "run_times": {"this_property": ["r²SCAN single point with band energies, 11 runs (8 atoms, 972 k-points, spin-polarised): from 17 s (bands at 90 k-points) to 36 s (bands at 320 k-points) on 16 vCPUs (AMD EPYC), summing to 4.7 min.", "BoltzTraP2, band interpolation and Boltzmann transport, 4 runs (8 atoms): from 28 s (36 bands, 90 irreducible k-points) to 54 s (38 bands, 1,592 irreducible k-points) on 4 vCPUs (AMD EPYC), summing to 2.3 min.", "Together these used 84 vCPU-minutes."]}}